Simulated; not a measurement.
{"formula": "DyTl", "space_group": "Pm-3m", "property": "Bader charges", "method": {"name": "r²SCAN, with Bader's analysis of the density", "program": "our DFT code", "known_error": "In our tests on ten compounds of lanthanides with 4f in the core, our DFT code's charge on the lanthanide was 0.03 to 0.08 e higher than VASP's, and no other element's differed by more."}, "notes": ["A Bader charge is not an oxidation state: in a salt it's usually smaller, and in an alloy it also counts how the atoms share the space.", "Our own script averages the atoms' charges, and gives any maximum of the density on a bond between two like atoms of a non-metal or metalloid to those atoms.", "Electrons between the atoms, as in an electride, count as an atom's unless the density has a maximum there.", "The values leave out spin–orbit coupling.", "The remaining notes are on the crystal's structure and ground state.", "A real form can lie above another if it is made at high pressure or temperature. DFT can also misrank two forms, as r²SCAN puts rutile above anatase, and hcp Co above bcc.", "Dy is calculated as trivalent, with its 4f electrons held in the core, so their moment and levels are left out. Its PAW file is pslibrary's, regenerated with an added f projector that was set by agreement with VASP.", "The ground state's values with spin–orbit coupling are our DFT code's without it, plus the changes that VASP finds in r²SCAN, since our DFT code can't add it with our PAW files that hold 4f electrons in the core."], "values": {"mean_charges_e": {"Dy": 1.35, "Tl": -1.35}, "mean_basin_volumes_Å3": {"Dy": 19.8, "Tl": 33.5}}, "structure": {"cell": {"a": 3.764}, "sites": [["Dy", "1a", 0, 0, 0], ["Tl", "1b", 0.5, 0.5, 0.5]], "relaxed_in": "r²SCAN", "starting_structure": "a measured one from the Crystallography Open Database"}, "ground_state": {"method": "r²SCAN", "program": "our DFT code", "energy_above_hull_meV_per_atom": 16, "magnetic_order_without_4f_moments": "none"}, "notes_on_the_results": {"notes": ["The remaining notes are on the crystal's structure and ground state.", "The crystal lies 16 meV per atom above another structure of this formula, one built by analogy with a form of DyGa, in space group Cmcm."]}, "run_times": {"this_property": ["Our DFT code, r²SCAN single point with Bader charges (2 atoms, 4,000 k-points): 6 s on 4 vCPUs (AMD EPYC)."]}}